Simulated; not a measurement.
{"formula": "CrBAsO", "space_group": "Pmc2_1", "property": "magnetic ground state among collinear orders", "method": {"name": "r²SCAN", "program": "dft", "known_error": "On metals of V to Ni other than oxides and halides in our tests, it told rightly whether a magnet has a net moment or is an antiferromagnet in 82 of 96, made strong magnets' net moments 14% too large on average, and gave moments to 13 of 22 that have no magnetic order. Its competing phases and elements may have used one too. Put on one zero, their energies agreed within 0.13 meV per atom in nine of ten, but about one magnetic run in fifty ended in another state."}, "notes": ["The moments are spins alone, and a site's is that within a sphere whose radius is about 0.4 of its atom's shortest bond.", "r²SCAN can give a metal moments that are too large, or that the real one lacks, and can choose the wrong order."], "caution": "Some of these results are doubtful; see the notes after them.", "structure": {"cell": {"a": 2.586, "b": 6.524, "c": 5.717}, "sites": [["Cr", "2a", 0, 0.068, 0], ["B", "2b", 0.5, 0.3359, 0.4033], ["As", "2b", 0.5, 0.3598, 0.7726], ["O", "2a", 0, 0.2268, 0.3341]], "relaxed_in": "r²SCAN", "starting_structure": "a calculated one from the Open Quantum Materials Database"}, "values": {"magnetic_order": "antiferromagnetic", "kind_of_order_is_decided_in_this_method": true, "net_moment_μB_per_formula_unit": 0.0, "site_moments_μB": {"Cr": [3.12, -3.12]}, "list_of_orders": [{"order": "the ground state's order (spins opposed in all of the Cr–Cr pairs at 2.59 Å, all at 2.99 Å, all at 6.27 Å and none at 6.32 Å)", "energy_meV_per_magnetic_atom": -612}, {"order": "spins opposed in all of the Cr–Cr pairs at 2.59 Å, all at 2.99 Å, all at 6.27 Å and all at 6.32 Å", "energy_meV_per_magnetic_atom": -607}, {"order": "spins opposed in half of the Cr–Cr pairs at 2.59 Å, all at 2.99 Å, half at 6.27 Å and all at 6.32 Å", "energy_meV_per_magnetic_atom": -489}, {"order": "spins opposed in all of the Cr–Cr pairs at 2.59 Å, none at 2.99 Å, all at 6.27 Å and all at 6.32 Å", "energy_meV_per_magnetic_atom": -381}, {"order": "parallel spins", "energy_meV_per_magnetic_atom": 0}]}, "ground_state": {"method": "r²SCAN", "program": "dft", "energy_above_hull_meV_per_atom": 591}, "notes_on_the_results": {"notes": ["By their coarse meshes of k-points, the list's energies can be several meV off.", "Another structure of this formula, one from OQMD in space group Pmc2_1 too but with its atoms arranged differently, lies 97 meV per atom below the crystal.", "Spins are opposed in all of the Cr–Cr pairs at 2.59 Å and in all at 2.99 Å. The spins form alternating (112) layers, 1.8 Å apart.", "This is the lowest state found from 24 collinear starts. The list's distances and energies, per Cr, are from rougher runs with fewer k-points, on one structure close to the final one. With the two compared states relaxed and with the full k-points, this state lies 517 meV per Cr below parallel spins. The list leaves out further states, from −335 up.", "The ground state's bands, in r²SCAN, touch or overlap only slightly, and that functional can close a real gap."]}}